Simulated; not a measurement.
{"subject": "Diffusion of one Bi adatom on Nb(110)", "series": ["Adatoms on Nb(110), in which the adatom changes", "Bi adatoms on metals' bcc (110) faces, in which the substrate's metal changes"], "substrate": "The cell has Nb₆₄ and one adatom, in 11.41 × 11.41 Å at 109°, and is 22.5 Å high. It was cut from the bcc crystal (a = 3.294 Å in r²SCAN+rVV10), with close-packed rows along x, and its lowest 32 atoms are held. The clean slab was relaxed in each semilocal method, also from one random shake, which found nothing lower by over 0.02 eV. No other reconstruction was tried, whatever the real face does.", "method": {"r²SCAN+rVV10": "Plane-wave PAW in the DFT code, with a cutoff of 450 eV (the middle of a smooth one), 3 × 3 k-points centred on Γ, Gaussian smearing of 0.15 eV extrapolated to zero, and a dipole correction. Sites and saddles were run without spin, unless a test of each found a lower magnetic state. Each site and saddle is converged to 0.03 eV/Å on DFT's own forces, and each saddle's DFT curvature along its path is negative or nearly zero, unless a doubt says otherwise. Forces had an SCF tolerance of 1e-6 eV an atom, which is looser than the default. Each energy had the default, and the program's search for lower electronic states.", "PBEsol": "Converged in the same way at its own lattice constant (-0.7%), with a cutoff of 420 eV. Its points began at r²SCAN+rVV10's, and it had no search of its own for other sites or paths.", "RPBE": "Converged in the same way at its own lattice constant (+1.1%), with a cutoff of 420 eV. Its points began at r²SCAN+rVV10's, and it had no search of its own for other sites or paths.", "search": "The learned potential PET-MAD-S v1.6.0 and then PET-OMAD-S v1.0.0, corrected to this case's 17 r²SCAN+rVV10 points, proposed the structures. From 6 unlike places it found 1 site and traced 2 paths between sites, and 2 exchanges with one surface atom, of which DFT followed the lowest if it came within about 0.6 eV of the hops. Every energy here is DFT's, but which sites a saddle joins, and the stability of each point in other directions, rest on that corrected potential. An exchange that DFT didn't follow can still end far below the adatom's lowest site.", "left_out": "The energies have no zero-point or thermal part, and no spin–orbit coupling. The cell is neutral, and the surface has no defects but those named."}, "known_errors": ["Against 87 measured barriers on flat faces, mostly of metals, r²SCAN+rVV10's median error is 26% (0.08 eV), more often too high than too low, which misses our mark of 20%. Between cases that share an adatom or a substrate and differ by over 0.1 eV, it has the right order in 169 of 186 pairs, with a mean error of 47% of the mean difference. The measurements have errors too, and those of different laboratories sometimes differ severalfold. On the 67 that all three have, the median errors are 25% in r²SCAN+rVV10, 26% in PBEsol and 19% in RPBE.", "Against 26 measured adsorption energies of metal atoms, nearly all on metals, r²SCAN+rVV10's median error is 26% (0.53 eV; always guessing the measured median gives 15%), and it binds too strongly in 21. That misses our mark of 10%.", "A harder search from other starts, begun on another potential, was made for 24 random cases of this sort. It changed none of 31 barriers by over 0.03 eV, and 2 more had a value in only one of the searches. Rearranged structures are only met by chance, and it met one over 0.1 eV below the usual search's lowest in 1 of those cases. In one its lowest site was 1.6 eV (20%) higher.", "In 15 random cases on flat metals, two more layers with a finer k-mesh and more vacuum changed barriers by a mean of 0.01 eV (2% of their mean size) and at most 0.03 eV, and adsorption energies by a mean of 0.04 eV (1% or less of their mean size) and at most 0.14 eV. In 1 case the larger cell gave no barrier. In one more the two cells' lowest sites were unlike structures, 2.8 eV apart.", "In 11 random cases on flat metals, a wider cell changed barriers by a mean of 0.01 eV (3% of their mean size) and at most 0.07 eV, and adsorption energies by a mean of 0.04 eV (1% of their mean size) and at most 0.11 eV. In one more the two cells' lowest sites were unlike structures, 1.1 eV apart."], "meanings": "An adsorption energy is from the clean slab and the free atom, and is negative where the atom binds. A barrier for hopping is the highest saddle on the lowest route that was found from the adatom's lowest site to a copy of it, less that site's energy. A structure counts as rearranged, and not as a site, if an atom of the slab has left its place, or if the adatom lies over 2 Å below where it would touch the slab from above (by covalent radii).", "energies_eV": {"barrier for hopping, in the easiest direction": {"r²SCAN+rVV10": 0.299, "PBEsol": 0.328, "RPBE": 0.285}, "adsorption energy": {"r²SCAN+rVV10": -4.092, "PBEsol": -4.303, "RPBE": -3.483}}, "agreement_between_methods": ["The barrier for hopping spans 0.043 eV among these 3 methods, or 14% of their mean size.", "The adsorption energy spans 0.820 eV among these 3 methods, or 21% of their mean size.", "They agree on the sign of each energy that more than one of them gives."], "rates_per_second": {"about": "At 25, 100, 250 and 400 °C, for crossing one copy of that saddle from the site that its barrier counts from, by transition-state theory with no tunnelling or recrossing. Every method takes r²SCAN+rVV10's prefactors, which treat the adatom alone, on a held slab, as a quantum harmonic oscillator. The prefactors haven't been checked against measurements, and an error of 0.1 eV in a barrier changes a rate 49-fold at 25 °C and 5.6-fold at 400 °C.", "hopping, in the easiest direction": {"prefactor": "1.2e12, 1.2e12, 1.2e12, 1.2e12 (from vibrations of 1.1, 2.0 and 3.3 THz at the site, and 1.9 and 3.3 THz across the saddle)", "r²SCAN+rVV10": "1.0e7, 1.1e8, 1.5e9, 6.7e9", "PBEsol": "3.3e6, 4.3e7, 8.0e8, 4.0e9", "RPBE": "1.8e7, 1.6e8, 2.1e9, 8.5e9", "fastest_over_slowest": "5.3, 3.8, 2.6, 2.1"}}, "routes_in_r²SCAN+rVV10": {"barrier for hopping, in the easiest direction": "Routes of this height span the whole plane. On the corrected potential one of them has 1 move, of 2.9 Å, and advances by (2.9, 0.0) Å."}, "sites_and_saddles_in_r²SCAN+rVV10": {"lowest site": {"place": "a long bridge (the lattice's own site)", "nearest_neighbours_A": "2 Nb at 2.85, 2 Nb at 3.22", "height_over_the_clean_slab's_outermost_atom_A": 2.25, "most_displaced_atom_of_the_slab": "Nb, by 0.10 Å", "adatom's_Bader_charge_e": -0.59, "adatom's_Hirshfeld_moment_muB": 0.0, "change_in_the_work_function_eV": 0.04, "atoms_around_the_adatom_A": "Bi 0.00 0.00 0.00; Nb 1.01 1.43 -2.25; Nb -1.01 -1.43 -2.25; Nb 1.91 -1.35 -2.20; Nb -1.91 1.35 -2.20; Nb 0.00 0.00 -4.44"}, "saddle of the hop": {"energy_over_the_lowest_site_eV": 0.299, "place": "a short bridge", "nearest_neighbours_A": "2 Nb at 2.84", "height_over_the_clean_slab's_outermost_atom_A": 2.29, "most_displaced_atom_of_the_slab": "Nb, by 0.19 Å", "adatom's_Bader_charge_e": -0.57, "adatom's_Hirshfeld_moment_muB": 0.0, "change_in_the_work_function_eV": 0.02, "adatom's_rough_share_of_the_motion_along_the_path": 0.95, "atoms_around_the_adatom_A": "Bi 0.00 0.00 0.00; Nb -0.54 1.51 -2.34; Nb 0.54 -1.53 -2.33; Nb -2.31 -1.33 -2.21; Nb 2.31 1.32 -2.21; Nb -3.34 1.38 -2.27; Nb 3.35 -1.39 -2.27"}}, "clean_surface": {"work_function_eV": {"r²SCAN+rVV10": 4.67, "PBEsol": 4.6, "RPBE": 4.35}, "top_layer's_d_band_centre_from_the_Fermi_level_eV": {"r²SCAN+rVV10": {"Nb": 0.98}}}, "free_atom": {"moment_muB": {"r²SCAN+rVV10": 3.0, "PBEsol": 3.0, "RPBE": 3.0}}, "run_times": ["r²SCAN+rVV10 relaxation of a bulk metal in the DFT code (1 atoms): 10 s on 8 vCPUs (AMD EPYC).", "r²SCAN+rVV10 relaxation of a clean slab (64 atoms): 424 s on 16 vCPUs (AMD EPYC).", "search for sites and paths on the learned potential PET-MAD-S v1.6.0 (65 atoms): 147 s on 8 vCPUs (AMD EPYC).", "r²SCAN+rVV10 single points that steer the search in the DFT code, 3 runs (65 atoms): 12 to 27 s each on one H100.", "search for sites and paths on the learned potential PET-OMAD-S v1.0.0, corrected to the DFT points so far, 3 runs (65 atoms): 98 to 323 s each on 8 vCPUs (AMD EPYC, Intel Xeon).", "r²SCAN+rVV10 points that settle a minimum, and its search for lower states, in the DFT code (65 atoms): 72 s on one H100.", "r²SCAN+rVV10 points that settle a saddle, and its search for lower states, in the DFT code (65 atoms): 64 s on one H100.", "r²SCAN+rVV10 single point of a clean slab, with the search for lower states, in the DFT code (64 atoms): 1,320 s on 16 vCPUs (Intel Xeon).", "r²SCAN+rVV10 states of a free atom in the DFT code (1 atoms): 44 s on 8 vCPUs (AMD EPYC).", "r²SCAN+rVV10 single points for the adatom's vibrations in the DFT code, 2 runs (65 atoms): 23 s each on one H100.", "PBEsol relaxation of a bulk metal in the DFT code (1 atoms): 8 s on 8 vCPUs (AMD EPYC).", "PBEsol relaxation of a clean slab, 2 runs (64 atoms): 22 to 318 s each on 16 vCPUs (AMD EPYC).", "PBEsol single point of a clean slab, with the search for lower states, in the DFT code (64 atoms): 333 s on 16 vCPUs (AMD EPYC).", "PBEsol states of a free atom in the DFT code (1 atoms): 13 s on 8 vCPUs (AMD EPYC).", "PBEsol points that settle a minimum, and its search for lower states, in the DFT code (65 atoms): 28 s on one H100.", "PBEsol points that settle a saddle, and its search for lower states, in the DFT code (65 atoms): 29 s on one H100.", "RPBE relaxation of a bulk metal in the DFT code (1 atoms): 8 s on 8 vCPUs (AMD EPYC).", "RPBE relaxation of a clean slab, 2 runs (64 atoms): 37 to 348 s each on 16 vCPUs (AMD EPYC).", "RPBE single point of a clean slab, with the search for lower states, in the DFT code (64 atoms): 356 s on 16 vCPUs (AMD EPYC).", "RPBE states of a free atom in the DFT code (1 atoms): 14 s on 8 vCPUs (AMD EPYC).", "RPBE points that settle a minimum, and its search for lower states, in the DFT code (65 atoms): 27 s on one H100.", "RPBE points that settle a saddle, and its search for lower states, in the DFT code (65 atoms): 36 s on one H100."]}